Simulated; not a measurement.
{"formula": "TlHgBr5", "space_group": "C2/c", "property": "electric field gradients and quadrupole couplings", "method": {"name": "r²SCAN+rVV10", "program": "dft", "known_error": "These runs use's own PAW data, which differ from the ground state's."}, "notes": ["The gradients are for atoms at rest. Vzz is the tensor's principal value of largest size. A coupling is the size of eQVzz/h, for the isotope's tabulated quadrupole moment Q (Stone, IAEA, INDC(NDS)-0833, 2021). A site's number counts its element's sites in the structure's order.", "Spin–orbit coupling is left out, which can move the gradients at and beside Tl and Hg. In our tests it moved some heavy elements' by next to nothing, and Bi's in Bi₂Se₃ by over half.", "We haven't compared a gradient at Tl and Hg with measurement, so the known error doesn't cover it."], "caution": "Some of these results are doubtful; see the notes after them.", "values": {"sites": {"Tl": {"Vzz_1e21_V_per_m2": 12.5, "asymmetry": 0.95}, "Hg": {"Vzz_1e21_V_per_m2": 16.0, "asymmetry": 0.85, "Vzz_axis": "at 88° to its shortest bond (to Br)", "isotope": "201Hg", "quadrupole_coupling_size_MHz": 149, "highest_NQR_line_MHz": 83.2}, "Br1": {"Vzz_1e21_V_per_m2": 46.0, "asymmetry": 0.39, "isotope": "79Br", "quadrupole_coupling_size_MHz": 344, "highest_NQR_line_MHz": 176}, "Br2": {"Vzz_1e21_V_per_m2": 44.8, "asymmetry": 0.35, "isotope": "79Br", "quadrupole_coupling_size_MHz": 334, "highest_NQR_line_MHz": 170}, "Br3": {"Vzz_1e21_V_per_m2": 41.5, "asymmetry": 0.62, "isotope": "79Br", "quadrupole_coupling_size_MHz": 309, "highest_NQR_line_MHz": 164}}}, "structure": {"cell": {"a": 10.461, "b": 9.974, "c": 10.252, "beta": 115.5}, "sites": [["Tl", "4e", 0, 0.4235, 0.25], ["Hg", "4a", 0, 0, 0], ["Br", "4e", 0, 0.9184, 0.25], ["Br", "8f", 0.045, 0.2892, 0.482], ["Br", "8f", 0.216, 0.4112, 0.8536]], "relaxed_in": "r²SCAN+rVV10", "starting_structure": "a calculated one from the Alexandria database"}, "ground_state": {"method": "r²SCAN+rVV10", "program": "dft", "energy_above_hull_meV_per_atom": 94, "magnetic_order": "none"}, "notes_on_the_results": {"notes": ["Where the asymmetry is near 1, Vzz's sign and axis say little.", "The remaining notes are on the crystal's structure and ground state.", "The crystal's relaxation moved far from the starting structure.", "At its size, the gap in r²SCAN+rVV10 is typically 20 to 40% too narrow, by our tests, and can be under half the real one."]}, "run_times": {"this_property": ["r²SCAN+rVV10 single point with electric field gradients (14 atoms, 100 k-points): 51 s on 4 vCPUs (Intel Xeon)."]}}